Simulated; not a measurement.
{"formula": "TlIn2SnBr5", "space_group": "Cmc2_1", "property": "relaxed structure and formation energy", "method": {"name": "r²SCAN+rVV10", "program": "our DFT code"}, "notes": ["A learned potential took the relaxation's first steps, and DFT finished it. No distortion of lower symmetry was looked for, except any that an order of spins or orbitals brings, so the crystal may be unstable against one.", "The values with spin–orbit coupling rest on a further run, with no atom moved. All the others leave it out. In our tests on six compounds, our DFT code and VASP differed by 0.01 eV per atom on average in the coupling's effect on the formation energy.", "The hull is built from a list of measured and predicted phases of these elements, in the same method. Most of those were relaxed by a learned potential and then loosely by DFT, which in a few left the potential's cell as it was.", "Without spin–orbit coupling, which lowers free atoms of Tl, Pb, Bi and Po, the cohesive energy is too high.", "A label such as In1 counts that element's sites, in the structure's order.", "The formation energy is relative to hcp Tl, fcc In, grey Sn and solid Br₂.", "Our list of phases has no other structure of this formula, so none was compared.", "Without spin–orbit coupling, the gap in r²SCAN+rVV10 of a halide of Tl or Pb is typically about 10% too narrow.", "With spin–orbit coupling a gap in r²SCAN+rVV10 is usually too narrow, so it needn't be nearer the real one than the gap without."], "caution": "Some of these results are doubtful; see the notes after them.", "values": {"formation_energy_eV_per_atom": -0.74, "energy_above_hull_meV_per_atom": 98, "cohesive_energy_eV_per_atom": 2.8, "band_gap_eV": 2.01, "gap_is_direct": false, "least_direct_gap_eV": 2.14, "density_g_per_cm3": 4.85, "volume_Å3_per_atom": 36.25, "magnetic_order": "none", "formation_energy_with_spin_orbit_eV_per_atom": -0.714, "band_gap_with_spin_orbit_eV": 1.88, "least_direct_gap_with_spin_orbit_eV": 2.09, "dimensions_of_bonding": 3, "is_polar": true, "nearest_neighbours_Å": {"Sn–Br": 2.88, "In–Br": 3.14, "Tl–Br": 3.15}, "neighbours": {"Tl": "5 Br (2 at 3.15, 2 at 3.22 and 1 at 3.26 Å)", "In1": "6 Br at 3.14 to 3.48 Å", "In2": "6 Br at 3.18 to 3.47 Å", "Sn": "6 Br at 2.88 to 3.10 Å [SnBr₆ octahedron, angles 83 to 96°]", "Br1": "4 In (2 at 3.14 and 2 at 3.20 Å) and 1 Tl at 3.22 Å", "Br2": "1 Sn at 2.88 Å, 1 Tl at 3.22 Å and 2 In at 3.32 Å", "Br3": "2 Sn at 2.97 Å, 1 Tl at 3.26 Å and 1 In at 3.48 Å", "Br4": "2 Sn at 3.03 Å (89° apart) and 3 In (2 at 3.43 and 1 at 3.47 Å)", "Br5": "1 Sn at 3.10 Å, 2 Tl at 3.15 Å and 2 In at 3.18 and 3.22 Å"}, "lowest_mixture_of_other_formulas": [{"formula": "TlInBr3", "space_group": "P-3", "share_of_atoms": 0.556, "formation_energy_eV_per_atom": -0.956, "structure_is_by_analogy": true}, {"formula": "InBr3", "space_group": "C2/m", "share_of_atoms": 0.185, "formation_energy_eV_per_atom": -1.007, "structure_is_from": "the Materials Project"}, {"formula": "In7Br9", "space_group": "Pa-3", "share_of_atoms": 0.148, "formation_energy_eV_per_atom": -0.812, "structure_is_from": "the Materials Project"}, {"formula": "Sn", "share_of_atoms": 0.111}], "energy_above_that_mixture_meV_per_atom": 98}, "structure": {"cell": {"a": 4.241, "b": 19.153, "c": 16.066}, "sites": [["Tl", "4a", 0, 0.0536, 0], ["In", "4a", 0, 0.3609, 0.1697], ["In", "4a", 0, 0.4326, 0.7896], ["Sn", "4a", 0, 0.2546, 0.4041], ["Br", "4a", 0, 0.0184, 0.6808], ["Br", "4a", 0, 0.1074, 0.4413], ["Br", "4a", 0, 0.2219, 0.0301], ["Br", "4a", 0, 0.2523, 0.7698], ["Br", "4a", 0, 0.4124, 0.3607]], "relaxed_in": "r²SCAN+rVV10", "before_relaxation": {"source": "a calculated one from the Alexandria database", "space_group": "Cmc2_1", "cell": {"a": 4.451, "b": 19.083, "c": 17.028}, "sites": [["Tl", "4a", 0, 0.0603, 0], ["In", "4a", 0, 0.3509, 0.1836], ["In", "4a", 0, 0.4448, 0.7801], ["Sn", "4a", 0, 0.2435, 0.4016], ["Br", "4a", 0, 0.0316, 0.6697], ["Br", "4a", 0, 0.0924, 0.415], ["Br", "4a", 0, 0.2394, 0.0199], ["Br", "4a", 0, 0.2631, 0.7779], ["Br", "4a", 0, 0.4056, 0.3694]]}}, "notes_on_the_results": {"notes": ["The crystal's relaxation moved far from the starting structure.", "Through its 5 Br, Tl shares edges with 2 In and 2 Sn, and corners with 2 Tl (Tl–Br–Tl 85°), 7 In and 1 Sn. Through its 6 Br, In1 shares faces with 1 In and 1 Sn, edges with 2 In, and corners with 5 Tl, 4 In (In–Br–In 132 to 149°) and 4 Sn. Through its 6 Br, In2 shares a face with 1 In, edges with 2 Tl, 2 In and 2 Sn, and corners with 2 Tl, 4 In (In–Br–In 132 to 149°) and 1 Sn. Through its 6 Br, Sn shares a face with 1 In, edges with 2 Tl, 2 In and 2 Sn, and corners with 1 Tl and 5 In.", "No moments survive from a start with parallel spins.", "The band gap is indirect, from Γ to the zone-boundary point k = (0, 1, 0). The least direct gap lies at Γ. Here k is in the reciprocal axes of the conventional cell."], "on_the_method": {"known_error": "On compounds with a large volume per atom in our tests, it missed measured formation enthalpies by 0.06 eV per atom and volumes by 1.7% on average. Its competing phases and elements may have used any of our builds. Put on one zero, their energies agreed within 0.13 meV per atom in nine of ten, but about one magnetic run in fifty ended in another state."}}, "run_times": {"relaxation_and_ground_state": ["The learned potential PET-MAD, first guess at the structure, which DFT may not use (18 atoms): 12 s on 4 vCPUs (Intel Xeon).", "Our DFT code, r²SCAN+rVV10 single point (18 atoms, 20 k-points, spin-polarised): 25 s on 16 vCPUs (Intel Xeon).", "Our DFT code, r²SCAN+rVV10 single point (18 atoms, 10 k-points): 22 s on 4 vCPUs (Intel Xeon).", "Our DFT code, r²SCAN+rVV10 relaxation, 2 runs (18 atoms): 23 s (80 k-points, 2 steps) and 56 s (20 k-points, 12 steps) on 16 vCPUs (Intel Xeon).", "Our DFT code, r²SCAN+rVV10 single point with band energies, 2 runs (18 atoms, 20 k-points): 15 s (bands at 15 k-points) and 22 s (bands at 28 k-points) on 16 vCPUs (Intel Xeon).", "Our DFT code, r²SCAN+rVV10+SOC single point with band energies, 2 runs (18 atoms, 10 k-points): 35 s (bands at 10 k-points) and 39 s (with a search for the band edges over many further k-points) on 16 vCPUs (Intel Xeon).", "Together these used 60 vCPU-minutes."]}}